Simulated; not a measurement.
{"formula": "AuS", "space_group": "C2/m", "property": "refractive index and optical absorption", "method": {"name": "r²SCAN+rVV10 by independent particles, moved to HSE06's gap, without excitons, local fields, phonons or spin–orbit coupling", "program": "dft", "known_error": "In our tests on 54 crystals with direct gaps over 1.2 eV, it missed the refractive index measured below the gap by 3% on average, while Abbe numbers were about a quarter too high, and absorption near the edge was often only half the measured."}, "notes": ["Local fields would lower the index and the absorption most for light polarised perpendicular to its chains. If p, d or f levels of Au form a band edge, spin–orbit coupling mixes them, which can brighten a weak or forbidden transition, though not one that parity forbids, and can shrink the spread between polarisations.", "Coordinates of k are in the reciprocal axes of the conventional cell."], "caution": "Some of these results are doubtful; see the notes after them.", "structure": {"cell": {"a": 12.129, "b": 3.518, "c": 8.175, "beta": 103.91}, "sites": [["Au", "4i", 0.0397, 0, 0.297], ["Au", "4i", 0.3551, 0, 0.9861], ["S", "4i", 0.3277, 0, 0.6941], ["S", "4i", 0.4057, 0, 0.2791]], "relaxed_in": "r²SCAN+rVV10", "starting_structure": "a calculated one from the Alexandria database"}, "values": {"refractive_index_at_long_wavelengths": 3.22, "electronic_permittivity": 10.3, "refractive_index_at_589_nm": 4.28, "refractive_index_at_589_nm_by_polarisation": {"perpendicular to the ab plane": 2.77, "along a": 4.73, "along b": 5.0}, "birefringence_at_long_wavelengths": 0.986, "birefringence_at_589_nm": 2.23, "abbe_number": null, "onset_of_direct_absorption_at_1_per_μm_eV": 1.93, "onset_above_band_gap_eV": 1.33, "onset_of_direct_absorption_at_10_per_μm_eV": 2.2, "direct_absorption_at_589_nm_per_μm": 5.6, "efficiency_of_an_ideal_solar_cell_0.5_μm_thick_by_direct_absorption_percent": 4.5}, "ground_state": {"method": "r²SCAN+rVV10", "program": "dft", "energy_above_hull_meV_per_atom": 6, "magnetic_order": "none"}, "notes_on_the_results": {"notes": ["Every transition is moved up by 0.65 eV, which makes the least direct gap 1.84 eV, as in HSE06. The band gap in HSE06 is 0.60 eV, and without phonons nothing is absorbed between the two.", "The transition across r²SCAN+rVV10's least direct gap, at a point near k = (1.01, 0.26, −0.44), is weak: its Kane energy 2|p|²/m is 0.03 eV, as a mean over polarisations. The first transition at that point whose mean Kane energy is 1 eV or more lies 0.37 eV higher.", "Some polarisation reaches 1 per μm at 1.88 eV, and at 2.14 eV all of them do, a spread of 0.26 eV. The first polarisation lies at 30° from a and the last perpendicular to the ab plane, 61° apart.", "Up to 9 eV, the mean ε₂, smoothed by 0.1 eV, has peaks of 15 at 2.6 eV and 8.5 at 5.1 eV.", "Light of 589 nm lies above the direct gap, so the index there is the real part of a complex one, which we haven't tested and which can change fast with the wavelength. The mean index rises by 0.5597 from 656 to 486 nm, for an Abbe number of 5.9, which doesn't count, since the crystal absorbs at or near those wavelengths.", "Sunlight (AM1.5G) offers 62.4 mA/cm² above the band gap of 0.60 eV, of which a film 500 nm thick on a mirror, with no reflection at its front, absorbs 16.7 by direct transitions. With only the radiative loss of a perfect absorber with that gap, a film's efficiency would be 4.5%. With so indirect a gap a real film also absorbs with a phonon's help, as silicon does, and could be far more efficient.", "Spin–orbit coupling, which is left out, widens the band gap by 0.06 eV, but hardly changes the least direct one.", "The onsets share the error of HSE06's gap. In our tests on 27 semiconductors to which it gave under 1 eV, HSE06 missed the measured gap by 0.2 eV on average.", "The remaining notes are on the crystal's structure and ground state.", "The crystal lies 6 meV per atom above another structure of this formula, one from our own calculations in space group C2/m too but with its atoms arranged differently.", "In r²SCAN+rVV10, a gap as narrow as this crystal's is often half the real one, or less."]}, "run_times": {"this_property": ["HSE06 single point with band energies (8 atoms, 108 k-points, bands at 4 k-points): 25 s on 16 vCPUs (AMD EPYC).", "r²SCAN+rVV10 single point with independent-particle optics (8 atoms, 200 k-points, 100-point k-mesh for the optics, 83 bands, k·p interpolation between the k-points): 51 s on 4 vCPUs (AMD EPYC).", "r²SCAN+rVV10 single point with independent-particle optics (8 atoms, 200 k-points, 1 k-point for the optics, 12 empty bands): 29 s on 4 vCPUs (AMD EPYC).", "Together these used 12 vCPU-minutes."]}}